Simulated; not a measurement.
{"formula": "FeBr2", "space_group": "C2/m", "property": "band gap", "method": {"name": "HSE06, without phonons or spin–orbit coupling", "program": "dft", "known_error": "In our tests on 44 magnetic insulators of 3d metals, HSE06 missed the measured gap, mostly an edge of absorption, by 0.7 eV on average, and was usually too wide."}, "notes": ["Whether the gap is direct is judged in the zone of the magnetic cell, which is twice as large as the crystal's primitive cell and folds its bands.", "Excitations within a partly filled d shell can absorb light far below this gap.", "The remaining notes are on the crystal's structure and ground state.", "r²SCAN+U+rVV10 can choose the wrong magnetic order, or give one to a crystal that really has none.", "With a U, an order of the d orbitals can distort a crystal far more than it really does."], "values": {"band_gap_eV": 3.16, "gap_type": "indirect", "least_direct_gap_eV": 3.25, "sizes_of_the_largest_moments_within_atomic_spheres_μB": {"Fe": 3.65}}, "measured": ["Measured on FeBr2 (hexagonal, P-3m1): ordered moment 4.4 μB (for Fe, neutron diffraction)."], "structure": {"cell": {"a": 6.598, "b": 3.729, "c": 6.219, "beta": 90.11}, "sites": [["Fe", "2a", 0, 0, 0], ["Br", "4i", 0.3339, 0, 0.7597]], "relaxed_in": "r²SCAN+U+rVV10 (U = 2.5 eV on Fe)", "starting_structure": "a measured one from the Crystallography Open Database"}, "ground_state": {"method": "r²SCAN+U+rVV10", "program": "dft", "energy_above_hull_meV_per_atom": 0, "band_gap_eV": 2.56, "magnetic_order": "antiferromagnetic"}, "notes_on_the_results": {"notes": ["The remaining notes are on the crystal's structure and ground state.", "The crystal's relaxation began in space group P-3m1 with 3 atoms in the primitive cell, and didn't keep that symmetry."]}, "run_times": {"this_property": ["HSE06 single point with band energies (6 atoms, 60 k-points, bands at 5 k-points, spin-polarised): 24 s on 16 vCPUs (AMD EPYC)."]}}